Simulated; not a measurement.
{"formula": "Rb4KTl3Cl8", "space_group": "R-3m", "property": "relaxed structure and formation energy", "method": {"name": "r²SCAN+rVV10", "program": "our DFT code"}, "notes": ["A learned potential took the relaxation's first steps, and DFT finished it. No distortion of lower symmetry was looked for, except any that an order of spins or orbitals brings, so the crystal may be unstable against one.", "The values with spin–orbit coupling rest on a further run, with no atom moved. All the others leave it out. In our tests on six compounds, our DFT code and VASP differed by 0.01 eV per atom on average in the coupling's effect on the formation energy.", "The hull is built from a list of measured and predicted phases of these elements, in the same method. Most of those were relaxed by a learned potential and then loosely by DFT, which in a few left the potential's cell as it was.", "Without spin–orbit coupling, which lowers free atoms of Tl, Pb, Bi and Po, the cohesive energy is too high.", "A label such as Rb1 counts that element's sites, in the structure's order.", "The formation energy is relative to bcc Rb, bcc K, hcp Tl and Cl₂ molecules.", "Our list of phases has no other structure of this formula, so none was compared.", "Without spin–orbit coupling, the gap in r²SCAN+rVV10 of a halide of Tl or Pb is typically about 10% too narrow.", "With spin–orbit coupling a gap in r²SCAN+rVV10 is usually too narrow, so it needn't be nearer the real one than the gap without."], "caution": "Some of these results are doubtful; see the notes after them.", "values": {"formation_energy_eV_per_atom": -1.863, "energy_above_hull_meV_per_atom": 19, "cohesive_energy_eV_per_atom": 3.23, "band_gap_eV": 4.16, "density_g_per_cm3": 3.97, "volume_Å3_per_atom": 33.38, "magnetic_order": "none", "formation_energy_with_spin_orbit_eV_per_atom": -1.829, "band_gap_with_spin_orbit_eV": 3.95, "dimensions_of_bonding": 3, "is_polar": false, "nearest_neighbours_Å": {"K–Cl": 3.16, "Tl–Cl": 3.2, "Rb–Cl": 3.24}, "neighbours": {"Rb1": "6 Cl at 3.28 Å [RbCl₆ octahedron]", "Rb2": "6 Cl at 3.24 Å [RbCl₆ octahedron]", "K": "6 Cl at 3.16 Å [KCl₆ octahedron]", "Tl": "6 Cl at 3.20 Å [TlCl₆ octahedron]", "Cl1": "3 Tl at 3.20 Å and 3 Rb at 3.24 Å", "Cl2": "1 K at 3.16 Å, 2 Tl at 3.20 Å and 3 Rb (2 at 3.24 and 1 at 3.28 Å)"}, "lowest_mixture_of_other_formulas": [{"formula": "RbCl", "space_group": "Pm-3m", "share_of_atoms": 0.5, "formation_energy_eV_per_atom": -2.282, "structure_is_from": "the Materials Project"}, {"formula": "TlCl", "space_group": "Pm-3m", "share_of_atoms": 0.375, "formation_energy_eV_per_atom": -1.214, "structure_is_from": "the Materials Project"}, {"formula": "KCl", "space_group": "Fm-3m", "share_of_atoms": 0.125, "formation_energy_eV_per_atom": -2.288, "structure_is_from": "the Materials Project"}], "energy_above_that_mixture_meV_per_atom": 19}, "structure": {"cell": {"a": 9.122, "c": 22.239}, "sites": [["Rb", "3a", 0, 0, 0], ["Rb", "9e", 0.5, 0, 0], ["K", "3b", 0, 0, 0.5], ["Tl", "9d", 0.5, 0, 0.5], ["Cl", "6c", 0, 0, 0.2487], ["Cl", "18h", 0.1644, 0.8356, 0.5808]], "relaxed_in": "r²SCAN+rVV10", "before_relaxation": {"source": "a calculated one from the Alexandria database", "space_group": "R-3m", "cell": {"a": 9.328, "c": 22.765}, "sites": [["Rb", "3a", 0, 0, 0], ["Rb", "9e", 0.5, 0, 0], ["K", "3b", 0, 0, 0.5], ["Tl", "9d", 0.5, 0, 0.5], ["Cl", "6c", 0, 0, 0.2486], ["Cl", "18h", 0.165, 0.835, 0.5809]]}}, "notes_on_the_results": {"notes": ["Through its 6 Cl, Tl shares edges with 4 Tl. That count leaves out Rb and K.", "The RbCl in the mixture lies 5 meV per atom below its usual form, which is in space group Fm-3m (COD 9009736).", "No moments survive from a start with parallel spins.", "Whether the band gap is direct is left open, since the calculated cell is nearly 4 copies of a smaller one, whose bands it folds together."], "on_the_method": {"known_error": "On compounds with a large volume per atom in our tests, it missed measured formation enthalpies by 0.06 eV per atom and volumes by 1.7% on average. Its competing phases and elements may have used any of our builds. Put on one zero, their energies agreed within 0.13 meV per atom in nine of ten, but about one magnetic run in fifty ended in another state."}}, "run_times": {"relaxation_and_ground_state": ["The learned potential PET-MAD, first guess at the structure, which DFT may not use (16 atoms): 19 s on 4 vCPUs (AMD EPYC).", "Our DFT code, r²SCAN+rVV10 single point, 2 runs (16 atoms, 16 k-points): 8 s and 14 s (spin-polarised) on 4 vCPUs (Intel Xeon).", "Our DFT code, r²SCAN+rVV10 relaxation (16 atoms, 16 k-points, 5 steps): 22 s on 4 vCPUs (Intel Xeon).", "Our DFT code, r²SCAN+rVV10 relaxation (16 atoms, 4×4×4 k-mesh, 2 steps): 11 s on 16 vCPUs (Intel Xeon).", "Our DFT code, r²SCAN+rVV10 single point with band energies, 2 runs (16 atoms, 16 k-points): 6 s (bands at 35 k-points) and 27 s (bands at 31 k-points) on 16 vCPUs.", "Our DFT code, r²SCAN+rVV10 single point with band energies (16 atoms, 16 k-points, bands at 11 k-points): 20 s on 4 vCPUs (Intel Xeon).", "Our DFT code, r²SCAN+rVV10+SOC single point with band energies, 2 runs (16 atoms, 16 k-points): 9 s (bands at 9 k-points) and 15 s (with a search for the band edges over many further k-points) on 16 vCPUs (AMD EPYC).", "Together these used 24 vCPU-minutes."]}}